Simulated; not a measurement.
{"formula": "Mg6Se5S", "space_group": "C2/m", "property": "point defect", "of": {"defect": "interstitial S"}, "method": {"name": "DD-RSH-CAM supercell at one k-point, with the atoms held where r²SCAN left them after a search in PBEsol, and corrected for its size", "program": "VASP 6.6.1, with our DFT code for the band gap and the permittivities, and pydefect 0.10.1 for the correction", "known_error": "This sort of defect wasn't checked systematically, but donors' levels deeper than 0.1 eV were 0.4 eV from measured ones on average, and anion vacancies' 0.2 eV."}, "notes": ["Charges from 0 to −2 were calculated, in a supercell of 48 atoms whose images lie 10.2 Å apart. There, at one mean-value k-point, away from Γ, VASP relaxed nine defect structures with PBEsol, and then, with r²SCAN, the best at each charge that the defect held. A relaxation stops, often at its first step in the second functional, once it is predicted to gain under 4 meV more in the first or 8 meV in the second, and that gain is counted. One that runs out of steps may have up to 50 meV left. The size correction (after Kumagai and Oba) uses a static permittivity of 17.1 to 17.2 by axis.", "Only its likeliest places were calculated, so a lower one may have been missed. Only the nearest neighbours are listed, so longer bonds may be left out.", "The remaining notes are on the crystal's structure and ground state.", "The gap in r²SCAN is typically 20 to 30% too narrow, by our tests."], "structure": {"cell": {"a": 6.65, "b": 11.519, "c": 6.648, "beta": 109.47}, "sites": [["Mg", "4i", 0.2573, 0, 0.7463], ["Mg", "8j", 0.2447, 0.3375, 0.7469], ["Se", "2a", 0, 0, 0], ["Se", "4g", 0, 0.3331, 0], ["Se", "4h", 0, 0.1669, 0.5], ["S", "2d", 0, 0.5, 0.5]], "relaxed_in": "r²SCAN", "starting_structure": "a calculated one from the Alexandria database"}, "values": {"host_band_gap_eV": 3.24, "stable_charges": [0], "further_charges_may_be_stable": true, "transition_levels": []}, "ground_state": {"method": "r²SCAN", "program": "our DFT code", "energy_above_hull_meV_per_atom": 16, "magnetic_order": "none"}, "notes_on_the_results": {"notes": ["VASP then ran DD-RSH-CAM on two of the defect's structures and on the perfect cell, with the atoms held. Those are the states that were stable in r²SCAN or might become so, and the hybrid hasn't tested any other charge. The valence-band top is the perfect cell's highest level, moved by r²SCAN's step from its k-point to the true top, and the gap of 3.2 eV is DD-RSH-CAM's by our DFT code. DD-RSH-CAM's share of exact exchange falls from 100% at short range to 18% at long range, which is the inverse of the crystal's electronic permittivity, and is half way between at 0.4 Å.", "The defect is neutral at every Fermi level, with no level found in the gap. No positive state was found to be stable in the gap. No negative state was found to be stable in the gap (though the crossing (0/−2) lies only 0.25 eV inside the conduction band).", "Counting from the valence-band top, the study from r²SCAN's energies, in HSE06's gap of 2.8 eV, has no level in the gap.", "At a charge of 0, it has 1 S at 2.00 Å, and one S atom has moved 1.0 Å away from it.", "No run was made at a positive charge, since the search stops where PBEsol shows no level of the defect's own for more holes, so such a state isn't ruled out."]}, "run_times": {"this_property": ["Our DFT code, r²SCAN DFPT permittivity and Born charges with their ground state (12 atoms, 4×4×4 k-mesh, further k-points of its own for the field's response): 27 s on 16 vCPUs (AMD EPYC).", "Our DFT code, RPA@r²SCAN dielectric matrix at one q-point with its ground state (12 atoms, 3 k-points, 1,002 empty bands, 150 eV screening cutoff): 21 s on 16 vCPUs (AMD EPYC).", "Our DFT code, DD-RSH-CAM single point (12 atoms, 36 k-points): 53 s on 16 vCPUs (AMD EPYC).", "Our DFT code, DD-RSH-CAM's screened stand-in single point with band energies (12 atoms, 36 k-points, bands at 2 k-points): 61 s on 16 vCPUs (AMD EPYC).", "Our DFT code, r²SCAN single point (12 atoms, 36 k-points): 6 s on 4 vCPUs (AMD EPYC).", "Our DFT code, HSE06 single point with band energies (12 atoms, 36 k-points, bands at 2 k-points): 66 s on 16 vCPUs (AMD EPYC).", "Our DFT code, r²SCAN single point with band energies (12 atoms, 100 k-points, bands at 4 k-points): 13 s on 4 vCPUs (AMD EPYC).", "Our DFT code, r²SCAN DFPT Γ-point phonons, permittivity and Born charges with their ground state (12 atoms, 4×4×4 k-mesh, further k-points of its own for the field's response): 51 s on 16 vCPUs (AMD EPYC).", "pydefect, finite-size charge corrections, 7 runs: 2 s each on 4 vCPUs (AMD EPYC), summing to 14 s.", "Its runs, timed or not, include those on the perfect crystal, and the semilocal search for the defect's structures."]}}